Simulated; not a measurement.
{"formula": "LaRu2", "space_group": "Fd-3m", "property": "vacancy", "of": {"defect": "Ru vacancy", "charge": 0}, "method": {"name": "r²SCAN supercell, relaxed in a fixed cell", "program": "dft", "known_error": "In 25 pure metals the vacancy's energy was 0.3 eV from the measured one on average and up to 1.1 eV off; no alloy or metallic compound was checked, and of magnetic compounds only two oxides, whose O vacancies were 0.3 and 0.9 eV too high."}, "notes": ["It is in an antiferromagnetic supercell of 48 atoms that repeats every 10.7 Å.", "The remaining notes are on the crystal's structure and ground state.", "A real form can lie above another if it is made at high pressure or temperature. DFT can also misrank two forms, as r²SCAN puts rutile above anatase, and hcp Co above bcc."], "caution": "Some of these results are doubtful; see the notes after them.", "values": {"formation_energy_with_its_atom_put_in_its_element_eV": 0.77, "the_same_with_no_atom_moved_eV": 1.02, "element_as": "hcp Ru (space group P6_3/mmc)", "change_of_net_moment_muB": 0.0}, "structure": {"origin_choice": 2, "cell": {"a": 7.69}, "sites": [["La", "8a", 0.125, 0.125, 0.125], ["Ru", "16d", 0.5, 0.5, 0.5]], "relaxed_in": "r²SCAN", "starting_structure": "a measured one from the Crystallography Open Database"}, "ground_state": {"method": "r²SCAN", "program": "dft", "energy_above_hull_meV_per_atom": 62, "magnetic_order": "antiferromagnetic", "kind_of_order_is_decided_in_this_method": false}, "notes_on_the_results": {"notes": ["A magnetic order or a slight distortion makes its Ru atoms unlike, and this is the cheapest that was calculated.", "Relaxing moves the nearest atoms: 6 Ru by 0.10 Å outwards; 6 La by 0.07 Å inwards.", "A learned potential (PET-OMat) gave DFT its first guesses, and found no other low minimum by pushing the atoms around this vacancy. Also relaxed: another Ru, 0.24 eV higher (its largest move is La's 0.23 Å).", "The crystal lies above a mixture that has elemental Ru, so Ru's chemical potential in it may be above the element's, which would raise the energy by as much.", "The remaining notes are on the crystal's structure and ground state.", "Another structure of this formula, one built by analogy with a form of LaOs₂, in space group P6_3/mmc, lies 25 meV per atom below the crystal.", "The magnetic order is undecided, since the lowest states are too close to rank with confidence. DFT often gives a metal weak moments that the real one lacks, so this one's may not be real.", "In its magnetic order, a distortion strains the crystal by up to 2.2%, which is averaged out in the structure that is given.", "The ground state leaves out spin–orbit coupling, which is strong on Ru, and can change or remove the moments, and with them the order and any gap."]}, "run_times": {"this_property": ["The learned potential PET-OMat, relaxations of a supercell with a vacancy (47 atoms, 2 defect positions): 36 s on 16 vCPUs (Intel Xeon).", "r²SCAN relaxation in a fixed cell, 3 runs (16 k-points, spin-polarised): from 66 s (47 atoms, 6 steps) to 2.6 min (47 atoms, 7 steps) on 16 vCPUs (Intel Xeon), summing to 5.5 min.", "r²SCAN single point, 6 runs (spin-polarised): from 41 s (47 atoms, 16 k-points) to 23 min (47 atoms, 196 k-points) on 16 vCPUs (Intel Xeon), summing to 38 min.", "r²SCAN single point (12 atoms, 64 k-points, spin-polarised): 22 s on 4 vCPUs (Intel Xeon).", "Together these used 12 vCPU-hours.", "Its runs, timed or not, include those on the perfect crystal, but not any shared ones behind its element's energy."]}}